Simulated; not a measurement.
{"formula": "BaCu3InS4", "space_group": "Ama2", "property": "core-level shift in X-ray photoemission", "of": {"line": "Ba 3d", "reference": "barium, in space group 229"}, "method": {"name": "r²SCAN without spin–orbit coupling, with a core electron taken out of one atom in a supercell of 54 atoms, and the valence electrons relaxed (ΔSCF). Our own script subtracts the reference crystal's result", "program": "VASP 6.6.1, with our DFT code and pydefect 0.10.1 for a charged supercell's images", "known_error": "In our tests on 31 lines of mostly covalent crystals with a gap and no oxygen or halogen, it missed the measured shifts by 0.3 eV on average, usually too high, and by about 0.9 in diamond, AlN and ZnS, while in ionic oxides most shifts were about 1 eV too high."}, "notes": ["The hole leaves the supercell charged. The screening part includes a correction of +0.28 eV for its periodic images, with the electrons' permittivity of 7.1 to 7.2 that our DFT code gives in r²SCAN.", "Counted from the valence band's top, as the known error's measurements of such crystals are too, a shift tells as much of that top as of the atom's charge. Counted from the Fermi level, as most spectra are, the line would lie higher by up to that top's real distance from the conduction band. The top is r²SCAN's, whose error differs between kinds of state, so a small shift between two crystals with unlike tops may be the functional's.", "A positive shift is a higher binding energy than the reference's. The initial-state part is from the level's depth in the ground state, and the screening part is positive where the hole is screened less well than in the reference. Satellites, vibrations and surfaces are left out.", "The level's depth is from the crystal's own cell, and the screening part from two runs of the supercell with the same settings, with the hole and without. There the hole's atom is a species of its own, and the others may have softer PAW files.", "The reference was calculated at its measured structure.", "The remaining notes are on the crystal's structure and ground state.", "r²SCAN puts Cu's and Ag's filled d levels too high, so such a compound's gap is typically 0.6 to 1.1 eV too narrow, and can close."], "values": {"binding_energy_from_the_valence_band_top_eV": 780.03, "binding_energy_shift_eV": -0.47, "initial_state_part_eV": -1.76, "screening_part_eV": 1.29, "counted_from": "the valence band's top", "reference_counted_from": "the Fermi level"}, "structure": {"cell": {"a": 10.557, "b": 10.763, "c": 6.684}, "sites": [["Ba", "4a", 0, 0, 0], ["Cu", "4b", 0.25, 0.1126, 0.2976], ["Cu", "8c", 0.1234, 0.2136, 0.5879], ["In", "4b", 0.25, 0.3653, 0.0888], ["S", "4b", 0.25, 0.0754, 0.7508], ["S", "4b", 0.25, 0.4056, 0.7296], ["S", "8c", 0.0738, 0.248, 0.2547]], "relaxed_in": "r²SCAN", "starting_structure": "a calculated one from the Open Quantum Materials Database"}, "ground_state": {"method": "r²SCAN", "program": "our DFT code", "energy_above_hull_meV_per_atom": 12, "magnetic_order": "none"}, "run_times": {"this_property": ["Our DFT code, r²SCAN DFPT permittivity and Born charges with their ground state (18 atoms, 96 k-points, further k-points of its own for the field's response): 2.3 min on 16 vCPUs (AMD EPYC).", "pydefect, image-charge correction: 1 s on 4 vCPUs (Intel Xeon).", "Its runs, timed or not, include those on its reference."]}}